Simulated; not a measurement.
{"formula": "CrF2", "space_group": "P2_1/c", "property": "relaxed structure and ground state", "method": {"name": "PBE", "program": "dft", "in_general": "The crystal is relaxed with density functional theory in a plane-wave PAW code, using PBE, a GGA functional, with spin. DFT starts from a learned potential's guess (PET-MAD or PET-OMat) where that lies near the starting structure, and from the starting structure too where the guess goes far. A few collinear magnetic orders are tried wherever a moment survives, and the relaxation keeps the starting symmetry unless such an order lowers it. All this is at 0 K, for perfectly ordered crystals, without zero-point energy, spin–orbit coupling, a Hubbard U or long-range dispersion forces."}, "structure": {"cell": {"a": 3.735, "b": 4.7, "c": 5.515, "beta": 120.21}, "sites": [["Cr", "2a", 0, 0, 0], ["F", "4e", 0.2296, 0.2038, 0.7939]], "relaxed_in": "PBE", "starting_structure": "a measured one from the Crystallography Open Database", "before_relaxation": {"space_group": "P2_1/c", "cell": {"a": 3.505, "b": 4.718, "c": 5.561, "beta": 122.27}, "sites": [["Cr", "2a", 0, 0, 0], ["F", "4e", 0.253, 0.203, 0.797]]}}, "values": {"volume_Å3_per_atom": 13.94, "density_g_per_cm3": 3.57, "formation_energy_eV_per_atom": -2.212, "band_gap_eV": 1.47, "least_direct_gap_eV": 1.56, "magnetic_order": "antiferromagnetic", "net_spin_moment_μB_per_formula_unit": 0.0, "largest_atomic_spin_moment_μB": 3.0}, "measured": ["Measured at an unlisted temperature: a = 3.505 Å, b = 4.718 Å, c = 5.561 Å and β = 122.27° (Wyckoff, Crystal Structures, volume 1, 1963; COD 9009095). The relaxed volume is 7.6% larger. In the measured cell, the relaxed fractional coordinates put every atom within 0.08 Å of its measured place."], "notes_on_the_results": {"notes": ["Relaxed CrF₂: space group P2_1/c, 6 atoms in the primitive cell, 13.94 Å³ per atom, 3.57 g/cm³", "Neighbours: Cr has 6 F (4 at 1.98 and 2 at 2.68 Å) [CrF₄ square]. F has 3 Cr (2 at 1.98 and 1 at 2.68 Å, the nearest two 133° apart). The shortest Cr–Cr distance is 3.62 Å.", "The strongest bonds, judged by their lengths, form layers, and the shortest contact between those is Cr–F at 2.68 Å.", "Formation energy: −2.212 eV per atom, from antiferromagnetic bcc Cr (space group Im-3m) and F₂ molecules.", "Magnetism: antiferromagnetic, with no net moment. Spins are opposed in all of the Cr–Cr pairs at 3.62 Å and in none at 3.73 Å. The spins form alternating (001) layers, 2.4 Å apart. The moments within atomic spheres, whose radii are about 0.4 of each atom's shortest bond and so grow with it, are Cr ±3.00 μB.", "This is the lowest state found from 15 collinear starts. On the structure relaxed from parallel spins, rougher runs with fewer k-points give the states these energies in meV per Cr, by the share of Cr–Cr pairs that are opposed: this order (all at 3.64 Å, none at 3.68 Å and none at 4.72 Å), −3.6; half at 3.64 Å, none at 3.68 Å and all at 4.72 Å, −2.4; half at 3.64 Å, none at 3.68 Å and none at 4.72 Å, −1.9; parallel, 0. With each relaxed and with the full k-points, this state lies 5.7 meV per Cr below parallel spins. The list leaves out further states, from +0.1 up.", "Band gap (PBE): 1.47 eV, indirect, from the zone-boundary point k = (0, 0, 0.5) to a point near k = (0.14, 0.42, −0.51). The least direct gap is 1.56 eV, at a point near k = (0.12, 0.37, −0.46). Here k is in the reciprocal axes of the conventional cell."]}, "run_times": {"this_calculation": ["PBE single point, 23 runs (spin-polarised): from 5 s (6 atoms, 112 k-points) to 13 s (6 atoms, 480 k-points) on 4 vCPUs, summing to 2.7 min.", "PBE relaxation, 3 runs (6 atoms, spin-polarised): from 10 s (210 k-points, 2 steps) to 23 s (120 k-points, 7 steps) on 4 vCPUs (Intel Xeon), summing to 52 s.", "PBE relaxation, 2 runs (6 atoms, 450 k-points, spin-polarised, 2 steps): 4 to 5 s each on 16 vCPUs (AMD EPYC).", "PBE single point with band energies (6 atoms, 450 k-points, bands at 294 k-points, spin-polarised): 6 s on 16 vCPUs (AMD EPYC).", "PBE single point with band energies, 2 runs (6 atoms, 450 k-points, spin-polarised): 12 s (bands at 45 k-points) and 13 s (bands at 75 k-points) on 4 vCPUs (AMD EPYC).", "Together these used 20 vCPU-minutes."]}}